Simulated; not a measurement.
{"formula": "BaSn4Te5", "space_group": "Immm", "property": "relaxed structure and formation energy", "method": {"name": "r²SCAN+rVV10", "program": "our DFT code", "known_error": "On compounds with a large volume per atom in our tests, it missed measured formation enthalpies by 0.06 eV per atom and volumes by 1.7% on average. Its competing phases and elements may have used any of our builds. Put on one zero, their energies agreed within 0.13 meV per atom in nine of ten, but about one magnetic run in fifty ended in another state."}, "notes": ["A learned potential took the relaxation's first steps, and DFT finished it. No distortion of lower symmetry was looked for, except any that an order of spins or orbitals brings, so the crystal may be unstable against one.", "The values with spin–orbit coupling rest on a further run, with no atom moved. All the others leave it out. In our tests on six compounds, our DFT code and VASP differed by 0.01 eV per atom on average in the coupling's effect on the formation energy.", "The hull is built from a list of measured and predicted phases of these elements, in the same method. Most of those were relaxed by a learned potential and then loosely by DFT, which in a few left the potential's cell as it was.", "A label such as Sn1 counts that element's sites, in the structure's order.", "The formation energy is relative to bcc Ba, grey Sn and trigonal Te.", "Our list of phases has no other structure of this formula, so none was compared.", "Without spin–orbit coupling, a narrow gap in r²SCAN+rVV10 of a compound of Sb, Te, Hg or Tl can be too wide as well as too narrow.", "With spin–orbit coupling a gap in r²SCAN+rVV10 is usually too narrow, so it needn't be nearer the real one than the gap without."], "caution": "Some of these results are doubtful; see the notes after them.", "values": {"formation_energy_eV_per_atom": -0.599, "energy_above_hull_meV_per_atom": 51, "cohesive_energy_eV_per_atom": 3.46, "band_gap_eV": 0.56, "gap_is_direct": false, "least_direct_gap_eV": 0.59, "density_g_per_cm3": 6.07, "volume_Å3_per_atom": 34.22, "magnetic_order": "none", "formation_energy_with_spin_orbit_eV_per_atom": -0.587, "band_gap_with_spin_orbit_eV": 0.41, "least_direct_gap_with_spin_orbit_eV": 0.41, "dimensions_of_bonding": 3, "is_polar": false, "nearest_neighbours_Å": {"Sn–Te": 3.13, "Ba–Te": 3.25}, "neighbours": {"Ba": "6 Te (2 at 3.25 and 4 at 3.43 Å) [BaTe₆ octahedron, angles 83 to 97°]", "Sn1": "6 Te (2 at 3.13, 2 at 3.22 and 2 at 3.25 Å) [SnTe₆ octahedron]", "Sn2": "6 Te (2 at 3.17, 2 at 3.26 and 2 at 3.28 Å) [SnTe₆ octahedron]", "Te1": "2 Ba at 3.25 Å and 4 Sn at 3.28 Å", "Te2": "4 Sn (2 at 3.13 and 2 at 3.26 Å) and 2 Ba at 3.43 Å", "Te3": "6 Sn (2 at 3.17, 2 at 3.22 and 2 at 3.25 Å)"}, "lowest_mixture_of_other_formulas": [{"formula": "SnTe", "space_group": "Fm-3m", "share_of_atoms": 0.8, "formation_energy_eV_per_atom": -0.283, "structure_is_from": "the Materials Project"}, {"formula": "BaTe", "space_group": "Fm-3m", "share_of_atoms": 0.2, "formation_energy_eV_per_atom": -2.114, "structure_is_from": "the Materials Project"}], "energy_above_that_mixture_meV_per_atom": 51}, "structure": {"cell": {"a": 4.562, "b": 6.501, "c": 23.077}, "sites": [["Ba", "2a", 0, 0, 0], ["Sn", "4i", 0, 0, 0.2038], ["Sn", "4i", 0, 0, 0.3976], ["Te", "2d", 0.5, 0, 0.5], ["Te", "4j", 0.5, 0, 0.1108], ["Te", "4j", 0.5, 0, 0.3025]], "relaxed_in": "r²SCAN+rVV10", "before_relaxation": {"source": "a calculated one from the Alexandria database", "space_group": "Immm", "cell": {"a": 4.61, "b": 6.573, "c": 23.322}, "sites": [["Ba", "2a", 0, 0, 0], ["Sn", "4i", 0, 0, 0.2042], ["Sn", "4i", 0, 0, 0.3979], ["Te", "2d", 0.5, 0, 0.5], ["Te", "4j", 0.5, 0, 0.1107], ["Te", "4j", 0.5, 0, 0.3023]]}}, "notes_on_the_results": {"notes": ["With a gap as narrow as this crystal's, r²SCAN+rVV10 can put the wrong valley lowest, as it does in Ge.", "Through its 6 Te, Ba shares edges with 2 Ba and 10 Sn, and corners with 2 Ba (Ba–Te–Ba 180°) and 4 Sn. Through its 6 Te, Sn1 shares edges with 1 Ba and 11 Sn, and corners with 2 Ba and 4 Sn (Sn–Te–Sn 175 to 179°). Through its 6 Te, Sn2 shares edges with 4 Ba and 8 Sn, and corners with 6 Sn (Sn–Te–Sn 173 to 180°).", "The relaxed crystal is itself among the listed phases, one from Alexandria.", "No moments survive from a start with parallel spins.", "The band gap is indirect, from a point near k = (0, 0.45, 0) to the zone-boundary point k = (0.5, 0.5, 0). The least direct gap lies at a point near k = (0, 0.45, 0). Here k is in the reciprocal axes of the conventional cell."]}, "run_times": {"relaxation_and_ground_state": ["The learned potential PET-MAD, first guess at the structure, which DFT may not use (10 atoms): 11 s on 4 vCPUs (Intel Xeon).", "Our DFT code, r²SCAN+rVV10 single point, 2 runs (10 atoms): 10 s (40 k-points) and 15 s (25 k-points, spin-polarised) on 4 vCPUs (AMD EPYC).", "Our DFT code, r²SCAN+rVV10 relaxation, 2 runs (10 atoms): 12 s (120 k-points, 4 steps) and 16 s (64 k-points, 6 steps) on 16 vCPUs (AMD EPYC).", "Our DFT code, r²SCAN+rVV10 single point with band energies, 3 runs (10 atoms, 60 k-points): from 12 s (bands at 51 k-points) to 15 s (bands at 111 k-points) on 16 vCPUs (AMD EPYC), summing to 40 s.", "Our DFT code, r²SCAN+rVV10 single point with band energies (10 atoms, 60 k-points, bands at 17 k-points): 13 s on 4 vCPUs (AMD EPYC).", "Our DFT code, r²SCAN+rVV10+SOC single point with band energies, 2 runs (10 atoms, 40 k-points): 17 s (bands at 11 k-points) and 24 s (with a search for the band edges over many further k-points) on 16 vCPUs (AMD EPYC).", "Together these used 32 vCPU-minutes."]}}